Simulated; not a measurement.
{"formula": "Mg2Pd2In", "space_group": "Immm", "property": "relaxed structure and formation energy", "method": {"name": "r²SCAN", "program": "dft", "known_error": "On alloys and other crystals with few anions or none in our tests, it missed measured formation enthalpies by 0.05 eV per atom and volumes by 1.5% on average. Its competing phases and elements may have used any of our builds. Put on one zero, their energies agreed within 0.13 meV per atom in nine of ten, but about one magnetic run in fifty ended in another state."}, "notes": ["A learned potential took the relaxation's first steps, and DFT finished it. No distortion of lower symmetry was looked for, except any that an order of spins or orbitals brings, so the crystal may be unstable against one.", "The hull is built from a list of measured and predicted phases of these elements, in the same method. Most of those were relaxed by a learned potential and then loosely by DFT, which in a few left the potential's cell as it was.", "In our tests the cohesive energies of 22 transition metals missed by 0.4 eV per atom on average, and a compound carries its elements' errors in proportion.", "The states at the Fermi level are averaged over about 0.1 eV.", "The formation energy is relative to hcp Mg, fcc Pd (ferromagnetic in r²SCAN, unlike the real metal; the moments lower that metal by about 10 meV per Pd atom) and tetragonal In."], "values": {"formation_energy_eV_per_atom": -0.554, "energy_above_hull_meV_per_atom": 61, "cohesive_energy_eV_per_atom": 3.36, "band_gap_eV": 0.0, "states_at_fermi_level_per_eV_per_atom": 0.33, "unenhanced_sommerfeld_coefficient_mJ_per_K2_per_mol_of_atoms": 0.78, "density_g_per_cm3": 6.76, "volume_Å3_per_atom": 18.48, "magnetic_order": "none", "dimensions_of_bonding": 3, "is_polar": false, "nearest_neighbours_Å": {"Pd–Pd": 2.65, "Pd–In": 2.67, "Mg–Pd": 2.73}, "neighbours": {"Mg": "6 Pd (2 at 2.73 and 4 at 2.93 Å), 1 Mg at 2.88 Å and 4 In (2 at 3.15 and 2 at 3.19 Å)", "Pd": "2 Pd at 2.65 and 3.05 Å, 2 In at 2.67 Å and 6 Mg (2 at 2.73 and 4 at 2.93 Å)", "In": "4 Pd at 2.67 Å and 8 Mg (4 at 3.15 and 4 at 3.19 Å)"}, "lowest_mixture_of_other_formulas": [{"formula": "MgPd", "space_group": "Pm-3m", "share_of_atoms": 0.4, "formation_energy_eV_per_atom": -0.717, "structure_is_from": "the Materials Project"}, {"formula": "MgPd2In2", "space_group": "P-3m1", "share_of_atoms": 0.333, "formation_energy_eV_per_atom": -0.617, "structure_is_from": "Alexandria"}, {"formula": "Mg2PdIn", "space_group": "P4/mmm", "share_of_atoms": 0.267, "formation_energy_eV_per_atom": -0.461, "structure_is_from": "Alexandria"}], "energy_above_that_mixture_meV_per_atom": 61}, "structure": {"cell": {"a": 4.378, "b": 5.694, "c": 7.415}, "sites": [["Mg", "4i", 0, 0, 0.306], ["Pd", "4g", 0, 0.2675, 0], ["In", "2b", 0, 0.5, 0.5]], "relaxed_in": "r²SCAN", "before_relaxation": {"source": "a guess, made by putting other elements into a known structure and scaling its cell", "space_group": "Immm", "cell": {"a": 4.134, "b": 5.677, "c": 7.825}, "sites": [["Mg", "4i", 0, 0, 0.3065], ["Pd", "4g", 0, 0.2591, 0], ["In", "2b", 0, 0.5, 0.5]]}}, "notes_on_the_results": {"notes": ["Another structure of this formula, one built by analogy with a form of Ca₂Pd₂In, in space group R-3m, lies 33 meV per atom below the crystal. That structure has a formation energy of −0.587 eV per atom and 17.3 Å³ per atom, and is listed with 10 atoms in its primitive cell. On its own mesh of k-points, that structure's gap is zero in r²SCAN.", "No lower state came from starting with parallel spins."]}, "run_times": {"relaxation_and_ground_state": ["The learned potential PET-MAD, first guess at the structure, which DFT may not use (5 atoms): 11 s on 4 vCPUs (AMD EPYC).", "r²SCAN single point, 5 runs (5 atoms): from 4 s (360 k-points, light settings) to 15 s (1,152 k-points) on 4 vCPUs, summing to 46 s.", "r²SCAN relaxation (5 atoms, 576 k-points, 6 steps): 16 s on 4 vCPUs (Intel Xeon).", "r²SCAN relaxation (5 atoms, 1,152 k-points, 4 steps): 6 s on 16 vCPUs (AMD EPYC).", "r²SCAN single point with band energies (5 atoms, 576 k-points, bands at 398 k-points): 55 s on 4 vCPUs (Intel Xeon).", "Together these used 10 vCPU-minutes."]}}